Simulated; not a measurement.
{"material": "bilayer GaSnTe", "family": "van der Waals bilayers", "design": {"layer": "GaSnTe"}, "joint": "bilayer GaSnTe", "method": "Two layers in vacuum, at 0 K, with their atoms and lattice relaxed in r²SCAN+rVV10 (PAW, 500 eV, and 700 eV for the lattice). They are also pressed up to 1.2 Å closer and relaxed again, and the lower minimum is kept. Stiffnesses are those between the layers' centres of mass, with each plane of atoms free to move as a whole, and that for shear is the mean of two directions. The parted layers keep the joint's lattice. Where a crystal has two unlike gaps that alternate, only one is calculated. Band gaps are found on a k-mesh, where any spin–orbit shift is r²SCAN's, and any shift to HSE06 is interpolated from a mesh that may be coarser. Forces and energies have no spin–orbit coupling or dipole correction, and no other stacking, magnetic order or charge-density wave is sought.", "check_against_measurements": {"summary": "Against the shear modes of few-layer graphene, hBN and 18 stacks of chalcogenides, measured by Raman scattering or pump and probe, the mean shear stiffness was 38% off in a change between two of them, and it met the check's bar only without Bi₂Te₃ (Zhao et al., 2014), which had been set aside beforehand. It was too low in every case, and by 26 to 62% in the tellurides, among them MnBi₂Te₄ (Bartram et al., 2022), the only magnet or ternary, and one crystal's softer direction was threefold off (Froehlicher et al., 2017). Against breathing modes the normal stiffness was too low in 17 of 20 crystals, and most of its error is from Bi₂Te₃ and MnBi₂Te₄, whose measurements others contradict. The gap was 0.15 Å wider on average than 26 bulk crystals' (Crystallography Open Database), or 0.08 Å without the four whose outermost atoms are pnictogens. The work of separation missed its bar, and at 0.19 J/m² off in a change did no better than predicting none.", "properties": {"shear stiffness": {"bar": "met", "least_change_taken_as_resolved": "40%"}, "normal stiffness": {"bar": "missed, with an error in a change of 76% on all 20 crystals, against a bar of 28%, and 104% for predicting no change", "least_change_taken_as_resolved": "80%"}, "gap between the layers": {"bar": "missed, with an error in a change of 0.33 Å, against a bar of 0.15, and 0.64 for predicting no change", "least_change_taken_as_resolved": "0.35 Å"}}, "failed": {"work of separation": "an error in a change of 0.19 J/m², against a bar of 0.10 and 0.19 for predicting no change"}}, "start": "The layers began as they lie in a library's structure of the crystal, which a learned potential had relaxed. The library doesn't list that structure as measured. Their gap began at 3.99 Å. Once relaxed, they were pressed 1.2 Å closer and relaxed again, which led to the same energy, within 0.002 J/m².", "spins": "The calculation has no spin polarisation.", "k_mesh": [15, 15], "values": {"normal_stiffness_GPa_per_nm": 34.6, "breathing_mode_per_cm": 17.2, "breathing_mode_share_of_rigid_motion": 0.99, "shear_stiffness_GPa_per_nm": 10.6, "shear_modes_per_cm": [9.5, 9.5], "gap_between_outermost_nuclei_angstrom": 3.429, "nearest_atoms": "Te–Te", "nearest_distance_angstrom": 4.23, "work_of_separation_J_per_m2": 0.241, "rigid_pull_angstrom_and_J_per_m2": [[-0.36, 0.0361], [-0.18, 0.0076], [0.0, 0.0], [0.18, 0.0054], [0.36, 0.0183], [0.54, 0.0351], [0.72, 0.0534], [0.9, 0.0717], [1.08, 0.0891]], "one_layer_as_it_lies_in_the_joint": {"method": "HSE06 plus r²SCAN's spin–orbit shift; so small a gap may close between the mesh's points", "band_gap_eV": 0.27}, "bilayer": {"method": "HSE06 plus r²SCAN's spin–orbit shift", "band_gap_eV": 0}}, "structure_before_relaxing": {"lattice_angstrom": [[4.3758, 0.0, 0.0], [-2.1879, 3.7896, 0.0], [0.0, 0.0, 37.8]], "symbols": ["Ga", "Sn", "Te", "Sn", "Ga", "Te", "Ga", "Sn", "Te", "Sn", "Ga", "Te"], "positions_angstrom": [[0.0, 0.0, 9.306], [0.0, 0.0, 11.961], [2.188, 1.263, 8.159], [0.0, 2.526, 13.101], [0.0, 2.526, 15.756], [2.188, 1.263, 16.903], [2.188, 1.263, 22.044], [2.188, 1.263, 24.699], [0.0, 2.526, 20.897], [0.0, 0.0, 25.839], [0.0, 0.0, 28.494], [0.0, 2.526, 29.641]], "layer": [0, 0, 0, 0, 0, 0, 1, 1, 1, 1, 1, 1]}, "structure": {"lattice_angstrom": [[4.2945, 0.0, 0.0], [-2.1472, 3.7191, 0.0], [0.0, 0.0, 37.8]], "symbols": ["Ga", "Sn", "Te", "Sn", "Ga", "Te", "Ga", "Sn", "Te", "Sn", "Ga", "Te"], "positions_angstrom": [[0.0, 0.0, 9.695], [0.0, 0.0, 12.301], [2.147, 1.24, 8.54], [0.0, 2.479, 13.419], [0.0, 2.479, 16.026], [2.147, 1.24, 17.186], [2.147, 1.24, 21.774], [2.147, 1.24, 24.381], [0.0, 2.479, 20.614], [0.0, 0.0, 25.499], [0.0, 0.0, 28.105], [0.0, 2.479, 29.26]], "layer": [0, 0, 0, 0, 0, 0, 1, 1, 1, 1, 1, 1]}, "run_times": ["r²SCAN+rVV10 relaxation of the lattice in the DFT code (12 atoms): 225 s on 16 vCPUs (AMD EPYC).", "r²SCAN+rVV10 relaxation of the lattice in the DFT code (12 atoms): 483 s on 16 vCPUs (Intel Xeon).", "r²SCAN+rVV10 relaxation (12 atoms): 20 s on 16 vCPUs (Intel Xeon).", "r²SCAN+rVV10 relaxation, 2 runs (6 atoms): 74 to 77 s each on 4 vCPUs (AMD EPYC).", "r²SCAN+rVV10 single points, 7 runs (12 atoms): 101 to 541 s each on 16 vCPUs (AMD EPYC, Intel Xeon).", "r²SCAN+rVV10 band edges, 4 runs (6 to 12 atoms): 8 to 18 s each on 16 vCPUs (AMD EPYC, Intel Xeon).", "r²SCAN spin–orbit band edges, 2 runs (6 to 12 atoms): 37 to 102 s each on 16 vCPUs (AMD EPYC).", "HSE06 band edges, 2 runs (6 to 12 atoms): 29 to 68 s each on 16 vCPUs (AMD EPYC)."]}